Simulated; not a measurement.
{"formula": "Sc6GaP2Se3", "space_group": "C2/m", "property": "optical response and colour of a metal", "method": {"name": "r²SCAN", "program": "dft", "known_error": "In our tests on 21 metals, its reflectance near 633 nm missed the measured one by 4 percentage points in the median, but by 19 to 28 in copper, TiN and AuAl₂, and in an earlier test by 38 in VN."}, "notes": ["The spectrum is that of independent particles, without local fields or spin–orbit coupling. The free electrons' damping isn't calculated, but taken as 0.1 eV. The transitions between bands are smeared by 0.1 eV, and their lifetimes, which would smooth peaks and dips, are left out.", "A reflectance is a flat surface's at normal incidence, and the colour is that of its mirror reflection in daylight. They and ε are means over polarisations. The film is free-standing and has that mean ε, and the sunlight is AM1.5G. The sphere is far smaller than the wavelength, and a value for a range is a mean over photon energy.", "The lowest plasmon is taken as the first energy at which ε₁ rises through zero with an ε₂ under 2, or under 5 if that zero is sharp. The strongest peak of energy loss can lie far higher. Over 8 eV ε₁ often grazes zero, so the plasmon can be many eV wide, and another zero could have counted. Its energy hasn't been tested against measurement."], "structure": {"cell": {"a": 16.827, "b": 3.779, "c": 7.793, "beta": 104.2}, "sites": [["Sc", "4i", 0.1641, 0, 0.0959], ["Sc", "4i", 0.1729, 0, 0.5703], ["Sc", "4i", 0.4965, 0, 0.7515], ["Ga", "2a", 0, 0, 0], ["P", "4i", 0.3331, 0, 0.6654], ["Se", "2c", 0, 0, 0.5], ["Se", "4i", 0.3322, 0, 0.169]], "relaxed_in": "r²SCAN", "starting_structure": "a calculated one from the Alexandria database"}, "values": {"unscreened_plasma_energy_of_free_electrons_eV": 3.04, "least_unscreened_plasma_energy_over_polarisations_eV": 2.64, "polarisation_of_plasmon_and_onset": "in the direction in which the crystal conducts best", "lowest_plasmon_eV": 17.81, "interband_onset_eV": null, "reflectance_percent": {"450 nm": 32, "550 nm": 33, "633 nm": 37, "650 nm": 37}, "permittivity_at_633_nm": {"ε1": 2.6, "ε2": 9.3}, "interband_ε2": {"0.5 eV": 25, "0.75 eV": 14, "1 eV": 16, "1.25 eV": 15, "1.5 eV": 12, "2 eV": 9.0, "3 eV": 8.2, "5 eV": 8.6}, "colour_CIELAB": {"L*": 64, "a*": 4, "b*": 2, "C*": 4}, "sunlight_absorbed_by_an_opaque_piece_percent": 58, "daylight_through_a_10_nm_film_percent": 47, "width_of_hyperbolic_range_eV": 0.0, "absorption_of_a_small_sphere_in_water_um2_per_um3": {"400 to 700 nm": 17, "700 to 1350 nm": 9.3}, "mean_interband_ε2_from_800_to_2500_nm": 15}, "ground_state": {"method": "r²SCAN", "program": "dft", "energy_above_hull_meV_per_atom": 49, "magnetic_order": "none"}, "notes_on_the_results": {"notes": ["The free electrons' plasma energy is 3.04 eV (3.3 at 42° from a, 3.2 along b and 2.6 at 28° from c). The plasmon is given for light polarised in the direction in which the crystal conducts best. That polarisation's ε₁ first rises through zero at 0.82 eV, but with an ε₂ of 16 that is too damped to count as a plasmon. The lowest zero that is sharp, or has little loss, is the plasmon at 17.81 eV.", "For light polarised in the direction in which the crystal conducts best, the ε₂ of the transitions between bands is already over 1 at 0.3 eV, the lowest energy that is looked at, so no onset is given. A clear window, in which it stays under 1 just above the plasmon, is looked for only where the plasmon lies under 5 eV.", "At 633 nm, depending on the polarisation, the reflectance runs from 33 to 39%, a contrast of 7 points by the unrounded values.", "The absorption of a small sphere of it in water has no strong, clear peak between 0.5 and 5 eV, but rises to 41 μm² per μm³ by 5 eV. The sphere's plasmon needs ε₁ near −3.5 and a small ε₂.", "From 5.55 eV to 7.25 eV, ε₁ is negative for one polarisation and positive for another, and that is the widest of several such stretches. But to count as hyperbolic it has to be larger in size than ε₂ in both, and no such range is 0.05 eV wide. Within that stretch it comes nearest at 6.36 eV, where ε is −0.98 + 5.1i along b and 0.62 + 6.2i at 37° from c."]}, "run_times": {"this_property": ["r²SCAN single point with independent-particle optics (12 atoms, 288 k-points, 144-point k-mesh for the optics, 170 bands, k·p interpolation between the k-points): 66 s on 16 vCPUs (AMD EPYC)."]}}